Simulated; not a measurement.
{"formula": "ZnIn4Ga", "space_group": "I422", "property": "electric field gradients and quadrupole couplings", "method": {"name": "r²SCAN", "program": "dft", "known_error": "In our tests on 74 crystals, 83 quadrupole couplings of various elements lay typically 10% from the measured ones, and within 25% four times in five, though small ones can be far off."}, "notes": ["The gradients are for atoms at rest. Vzz is the tensor's principal value of largest size. A coupling is the size of eQVzz/h, for the isotope's tabulated quadrupole moment Q (Stone, IAEA, INDC(NDS)-0833, 2021).", "Spin–orbit coupling is left out, which can move the gradients at and beside In. In our tests it moved some heavy elements' by next to nothing, and Bi's in Bi₂Se₃ by over half."], "caution": "Some of these results are doubtful; see the notes after them.", "values": {"sites": {"Zn": {"Vzz_1e21_V_per_m2": -0.75, "asymmetry": 0.0, "isotope": "67Zn", "quadrupole_coupling_size_MHz": 2.2, "highest_NQR_line_MHz": 0.66}, "In": {"Vzz_1e21_V_per_m2": 1.42, "asymmetry": 0.72, "isotope": "115In", "quadrupole_coupling_size_MHz": 26.5, "highest_NQR_line_MHz": 4.23}, "Ga": {"Vzz_1e21_V_per_m2": -0.82, "asymmetry": 0.0, "Vzz_axis": "along c (towards a neighbouring Zn)", "isotope": "69Ga", "quadrupole_coupling_size_MHz": 3.39, "highest_NQR_line_MHz": 1.69}}}, "structure": {"cell": {"a": 7.047, "c": 5.557}, "sites": [["Zn", "2a", 0, 0, 0], ["In", "8j", 0.1552, 0.6552, 0.25], ["Ga", "2b", 0, 0, 0.5]], "relaxed_in": "r²SCAN", "starting_structure": "a calculated one from the Alexandria database"}, "ground_state": {"method": "r²SCAN", "program": "dft", "energy_above_hull_meV_per_atom": 52, "magnetic_order": "none"}, "notes_on_the_results": {"notes": ["At Ga, a coarser mesh of k-points changes the gradient by 8%.", "By Löwdin's projections, Ga's p orbital along the axis of Vzz holds 0.84 electrons, and the two across it 0.71 each on average. These counts move charge from anions to cations, so they compare only between sites with like neighbours, and to about 0.03 electron. In our tests an imbalance of under 0.2 electron followed the gradient poorly.", "At Zn and In, a coarser mesh of k-points may change the gradient by up to a quarter, or by 0.04 × 10²¹ V/m² where it is small."]}, "run_times": {"this_property": ["r²SCAN single point with electric field gradients (6 atoms, 2,916 k-points): 16 s on 16 vCPUs (AMD EPYC).", "r²SCAN single point with electric field gradients (6 atoms, 1,372 k-points): 27 s on 4 vCPUs (AMD EPYC).", "r²SCAN single point (6 atoms, 9×9×9 k-mesh): 25 s on 4 vCPUs (AMD EPYC).", "Together these used 7.7 vCPU-minutes."]}}